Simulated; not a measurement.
{"material": "amorphous InGaZnO₄", "defect": "Cl in place of O", "method": "These results are calculated by density functional theory, in the hybrid HSE06 unless a key names another functional. The film is modelled by 6 periodic cells, with no surface, which were chosen from 8 for a low energy and a wide gap. First the learned potential PET-MAD-S 1.6 quenched them from the melt at about 60 K/ps, with springs to keep hot anions from pairing. r²SCAN then aged each by keeping whichever of over 100 local disturbances lowered it, and r²SCAN+rVV10 relaxed it to zero stress. Plain r²SCAN then relaxed its atoms once more. Each site is a random O atom of a cell. The film only relaxes about the defect, and isn't melted or annealed with it, so an impurity that was there during growth may be bonded otherwise. Our plane-wave PAW DFT code relaxed each charge at fixed volume and spin, first in r²SCAN (500 eV) from distorted starts and from the neighbouring charges' structures, and then in HSE06 (450 eV) from the best of those, at the k-point (¼, ¼, ¼), with Γ too for the band edges. Spin–orbit coupling and zero-point motion are left out. Charged cells have Kumagai and Oba's correction, and vertical levels that of Gake et al., both in our own code, with the film's dielectric constants from perturbation theory in r²SCAN, at Γ in one to three of its cells.", "known_error": "In our tests, mostly on vacancies, H and main-group guests in oxides and nitrides, a site's thermodynamic level in HSE06 moved by 0.05 eV in VASP at the same structures (root mean square), by 0.2 in a cell four times as large, and by 0.2 with 60% more starts, which moved a mean of six sites by 0.1. Most hardly moved, and a few by 1 eV or more. Those starts moved HSE06's vertical levels by 0.4 eV, and formation energies in both HSE06 and r²SCAN by 0.2, apart from two sites in Si₃N₄. Where we compared them, HSE06's gaps of such cells lay from about 1.5 eV under measured ones (SiO₂ and AlN) to about 1 over (Nb₂O₅), so whether a level near an edge is in a real film's gap isn't settled.", "check_against_measurements": "In HSE06, eleven vertical levels in amorphous oxides were 0.9 eV from measured absorption, photoemission and detrapping energies (root mean square), which misses our bar of 0.6, though an absorption also has the attraction that these leave out. The error in a change was 1.2 eV, against 2.1 for predicting none. HSE06's thermodynamic levels in two silicate glasses failed against redox potentials in melts: under 80% of pairs were in order, and changes were worse than predicting none. A melt compensates each charge and these cells don't, and the errors follow the defect's charge, by about 1 eV for each unit.", "definitions": "A level is the Fermi level at which two relaxed charges are equal in energy, whatever barrier lies between them. A vertical level keeps the atoms of its first charge, and has no attraction between electron and hole. Each method's edges are its own highest filled and lowest empty levels of the same cell with nothing added. They can be tail states, and they and the film's own traps can lie on the miscoordinated atoms that a fast quench leaves. U is the level at which a charge gains an electron less that at which it loses one. It is given only at sites where every carrier is on or beside the defect, so its mean needn't be the difference of the mean levels. A carrier counts as spread if under about half of it lies in a sphere of 15 atoms' volume. So small a cell can't hold a shallow, hydrogen-like state. A state with no unpaired electron is spin-restricted. Each method has its own state of each charge, which is the lowest that it found, except that one with a spread carrier has to be 0.7 eV lower to count, and one with a carrier trapped elsewhere 0.5 eV. Charges that weren't tried can be lower, as the film itself can trap further carriers. A bond is any contact within 0.45 Å of the covalent radii's sum that no third atom bridges at over 80°. Formation energies have the Fermi level at the method's own valence edge, and exchange atoms with Cl₂ molecules and O₂ molecules. They leave out what the glass itself gained, where undoing the defect shows a gain. An atom's spin or share is that in its Voronoi cell.", "charges_tried": ["+1", "0", "−1"], "site": "3 of 6", "place_angstrom": [1.03, 9.05, 7.35], "bonds_of_the_O_that_was_there_in_r2scan": "Ga at 1.85, Zn at 2.06, Zn at 2.11, In at 2.16 Å", "the_host_cells_atoms_by_number_of_bonds_in_r2scan": {"Ga": {"4": 9, "5": 6}, "In": {"5": 5, "6": 10}, "O": {"3": 24, "4": 36}, "Zn": {"4": 10, "5": 5}}, "structure_before_relaxing_made_from_the_r2scan_host": {"lattice_angstrom": [[11.193, -0.262, -0.136], [-0.263, 10.803, -0.078], [-0.131, -0.079, 10.673]], "positions_angstrom": {"Ga1": [0.13, 7.38, 0.63], "Ga2": [2.57, 9.74, 6.59], "Ga3": [3.86, 1.04, 4.49], "Ga4": [5.54, 6.13, 0.78], "Ga5": [6.96, 1.76, 7.5], "Ga6": [9.32, 9.32, 11.38], "Ga7": [7.17, 3.53, 2.09], "Ga8": [4.3, 9.15, 3.38], "Ga9": [9.48, 0.46, 6.67], "Ga10": [1.56, 3.1, 3.45], "Ga11": [9.74, 8.74, 3.86], "Ga12": [3.21, 8.13, 0.65], "Ga13": [6.94, 7.1, 3.56], "Ga14": [5.36, 2.3, 10.32], "Ga15": [8.97, 8.47, 6.85], "In16": [2.09, 1.77, 6.79], "In17": [7.76, 2.2, 4.61], "In18": [4.68, 3.79, 7.03], "In19": [1.55, 6.71, 3.29], "In20": [4.29, 6.9, 5.77], "In21": [10.52, 3.91, 1.05], "In22": [4.56, 4.21, 3.6], "In23": [0.8, 10.43, 9.0], "In24": [10.08, 5.67, 8.34], "In25": [3.47, 1.12, 1.37], "In26": [7.38, 5.16, 6.05], "In27": [1.71, 4.87, 6.41], "In28": [4.36, 10.01, 8.98], "In29": [6.05, 9.75, 5.97], "In30": [10.47, 2.58, 8.89], "O31": [6.67, 5.79, 10.16], "O32": [5.87, 8.57, 9.52], "O33": [6.16, 5.68, 4.44], "O34": [0.9, 1.2, 2.87], "O35": [2.98, 0.22, 8.07], "O36": [9.38, 7.53, 10.98], "O37": [10.04, 7.03, 6.79], "O38": [8.85, 4.21, 4.88], "O39": [2.71, 8.86, 9.72], "O40": [5.22, -0.16, 4.45], "O41": [5.42, 5.82, 7.2], "O42": [2.51, 4.77, 2.8], "O43": [8.6, 4.72, 1.95], "O44": [3.66, 4.84, 5.39], "O45": [9.15, 9.92, 8.02], "O46": [8.77, 7.16, 3.83], "O47": [5.62, 4.69, 1.85], "O48": [3.22, 7.77, 4.12], "O49": [0.42, 6.83, 9.6], "O50": [-0.2, 3.56, 3.12], "O51": [3.35, 2.34, 3.22], "O52": [8.77, 1.85, 7.92], "O53": [-0.13, 6.12, 1.99], "O54": [9.45, 4.27, 9.84], "O55": [0.45, 5.91, 4.91], "O56": [8.03, 5.49, 7.95], "O57": [7.86, 10.2, 0.2], "O58": [9.86, 1.55, 5.19], "O59": [4.2, 8.91, 6.79], "O60": [9.37, 9.59, 5.44], "O61": [5.9, 2.95, 8.68], "O62": [3.92, 3.08, 0.32], "O63": [7.15, 2.77, 0.35], "O64": [11.04, 4.04, 7.35], "O65": [5.83, 8.32, 4.36], "O66": [7.58, 0.6, 5.98], "O67": [0.3, 1.29, 7.91], "O68": [6.65, 3.17, 6.26], "O69": [9.58, 9.92, 2.47], "O70": [3.78, 6.37, 0.36], "O71": [10.19, 1.86, 0.18], "O72": [6.25, 0.13, 8.1], "O73": [2.97, 10.47, 2.74], "O74": [1.63, 8.0, 1.54], "O75": [8.46, 1.89, 2.61], "O76": [1.28, 3.08, 5.32], "O77": [-0.26, 9.97, 10.75], "O78": [1.89, 1.07, 10.51], "O79": [2.33, 6.77, 6.89], "O80": [4.07, 2.02, 6.03], "O81": [2.71, 3.54, 7.93], "O82": [0.37, 8.59, 4.12], "O83": [4.63, 8.82, 1.57], "O84": [7.16, 8.22, 7.02], "O85": [6.14, 2.79, 3.45], "O86": [6.78, 7.31, 1.72], "O87": [5.08, 0.62, 0.07], "O88": [1.14, 3.99, 0.0], "O89": [2.34, 0.1, 5.33], "Zn90": [9.83, 5.36, 3.58], "Zn91": [2.28, 2.82, 9.67], "Zn92": [7.39, 9.79, 8.87], "Zn93": [10.49, 3.36, 5.53], "Zn94": [0.44, 1.03, 1.0], "Zn95": [2.74, 4.76, 0.84], "Zn96": [8.29, 6.26, 0.84], "Zn97": [6.44, 6.92, 8.48], "Zn98": [6.34, 9.05, 0.74], "Zn99": [7.48, 4.16, 9.4], "Zn100": [1.2, 10.24, 3.52], "Zn101": [8.39, 1.27, 0.77], "Zn102": [10.22, 1.29, 3.25], "Zn103": [0.48, 7.66, 5.94], "Zn104": [1.86, 7.53, 8.55], "Cl105": [1.03, 9.05, 7.35]}}, "gap_in_hse06_ev": 2.7, "gap_in_r2scan_ev": 1.5, "levels": [{"charges": "+1/0", "above_valence_edge_in_hse06_ev": null, "below_conduction_edge_in_hse06_ev": null, "notes_on_hse06": ["Here there is no value, as a carrier is spread over the cell at charge 0."]}, {"charges": "0/−1", "above_valence_edge_in_hse06_ev": null, "below_conduction_edge_in_hse06_ev": null, "notes_on_hse06": ["Here there is no value, as a carrier is spread over the cell at charge 0 and −1."]}], "states_in_hse06": [{"charge": "+1", "unpaired_electrons": 0, "lowest_of_the_charges_tried_at_fermi_levels": "throughout the gap", "formation_energy_in_hse06_ev": -0.79, "formation_energy_in_r2scan_ev": 0.16, "correction_included_in_hse06_ev": 0.18, "bonds_of_the_added_Cl": "In at 2.41, Zn at 2.44, Zn at 2.56 Å", "other_minima": [{"uncorrected_energy_over_this_in_hse06_ev": 0.17, "unpaired_electrons": 0}], "unpaired_electrons_tried_in_either_method": [0], "starts": {"HSE06": 2, "r²SCAN": 7}, "largest_force_ev_per_angstrom": 0.038, "relaxed_positions_of_atoms_that_moved_over_0.15_angstrom": {"Ga2": [3.16, 10.05, 6.35], "Ga3": [4.23, 1.36, 4.42], "Ga4": [5.59, 5.98, 0.84], "Ga7": [7.42, 3.59, 1.85], "Ga8": [4.36, 9.27, 3.47], "Ga9": [9.15, 0.36, 6.43], "Ga10": [1.3, 2.68, 3.64], "Ga13": [6.91, 7.26, 3.55], "Ga15": [8.94, 8.36, 6.75], "In17": [7.53, 2.33, 4.56], "In19": [1.68, 6.8, 3.27], "In20": [4.12, 6.86, 5.91], "In21": [10.68, 3.95, 1.0], "In23": [1.24, 10.54, 9.37], "In25": [3.72, 1.38, 1.5], "In26": [7.3, 5.31, 6.05], "In29": [6.14, 9.58, 6.05], "In30": [10.35, 2.49, 8.85], "O33": [6.0, 5.99, 4.53], "O34": [0.76, 0.98, 3.02], "O35": [3.19, 0.18, 8.08], "O37": [9.98, 6.9, 6.63], "O38": [8.7, 4.28, 4.79], "O40": [4.77, -0.31, 5.17], "O42": [3.14, 5.49, 2.59], "O43": [8.79, 4.78, 1.82], "O45": [8.92, 9.89, 7.81], "O47": [5.88, 4.58, 2.01], "O48": [3.25, 7.99, 4.3], "O50": [-0.26, 3.41, 3.05], "O51": [3.08, 2.64, 3.2], "O52": [8.74, 1.78, 7.77], "O53": [0.03, 6.11, 1.99], "O55": [0.51, 5.8, 4.75], "O58": [9.64, 1.56, 5.09], "O59": [4.27, 8.72, 7.01], "O60": [9.2, 9.53, 5.33], "O62": [4.06, 3.19, 0.28], "O63": [7.24, 2.79, 0.17], "O65": [6.12, 8.84, 4.03], "O66": [7.34, 0.63, 5.84], "O67": [0.74, 1.54, 8.49], "O69": [9.42, 10.0, 2.47], "O70": [3.97, 6.42, 0.13], "O73": [3.3, 10.84, 2.99], "O75": [8.17, 2.02, 2.57], "O76": [1.07, 2.96, 5.45], "O78": [2.06, 1.14, 10.85], "O79": [2.1, 6.76, 6.88], "O84": [7.15, 7.9, 6.79], "O85": [5.59, 2.41, 3.65], "O88": [1.29, 4.07, 0.11], "O89": [2.08, 0.08, 5.54], "Zn93": [10.27, 3.34, 5.55], "Zn100": [1.36, 10.23, 3.72], "Zn102": [9.99, 1.16, 3.21], "Zn103": [0.44, 7.48, 5.79], "Cl105": [0.52, 9.28, 7.43]}}, {"charge": "0", "unpaired_electrons": 1, "carriers": "some spread over the cell", "bonds_of_the_added_Cl": "In at 2.42, Zn at 2.44, Zn at 2.56 Å", "atoms_with_most_spin": [{"atom": "In25", "spin": 0.02, "from_the_added_atom_angstrom": 6.1, "bonds": "O at 2.03, O at 2.08, O at 2.16, O at 2.21, O at 2.21 Å"}], "other_minima": [{"uncorrected_energy_over_this_in_hse06_ev": 0.18, "unpaired_electrons": 1}], "unpaired_electrons_tried_in_either_method": [1], "starts": {"HSE06": 4, "r²SCAN": 15}, "largest_force_ev_per_angstrom": 0.018, "relaxed_positions_of_atoms_that_moved_over_0.15_angstrom": {"Ga2": [3.15, 10.04, 6.35], "Ga3": [4.22, 1.36, 4.42], "Ga4": [5.59, 5.98, 0.84], "Ga7": [7.42, 3.59, 1.86], "Ga8": [4.36, 9.27, 3.47], "Ga9": [9.16, 0.36, 6.44], "Ga10": [1.29, 2.68, 3.65], "Ga13": [6.91, 7.27, 3.55], "Ga15": [8.94, 8.36, 6.75], "In17": [7.53, 2.34, 4.56], "In19": [1.68, 6.79, 3.27], "In20": [4.12, 6.86, 5.91], "In21": [10.68, 3.95, 1.0], "In23": [1.24, 10.54, 9.38], "In25": [3.74, 1.39, 1.51], "In26": [7.3, 5.32, 6.05], "In29": [6.15, 9.58, 6.04], "O33": [5.99, 6.0, 4.53], "O34": [0.75, 0.98, 3.03], "O35": [3.2, 0.18, 8.08], "O37": [9.98, 6.9, 6.63], "O38": [8.7, 4.28, 4.79], "O40": [4.77, -0.31, 5.17], "O42": [3.14, 5.5, 2.59], "O43": [8.79, 4.78, 1.83], "O45": [8.92, 9.88, 7.81], "O47": [5.88, 4.58, 2.01], "O48": [3.25, 7.99, 4.3], "O50": [-0.26, 3.42, 3.06], "O51": [3.07, 2.64, 3.21], "O52": [8.74, 1.77, 7.78], "O53": [0.03, 6.12, 1.99], "O55": [0.51, 5.79, 4.76], "O58": [9.64, 1.55, 5.09], "O59": [4.27, 8.72, 7.02], "O60": [9.2, 9.53, 5.33], "O62": [4.07, 3.2, 0.27], "O63": [7.25, 2.79, 0.17], "O65": [6.13, 8.85, 4.02], "O66": [7.34, 0.64, 5.84], "O67": [0.74, 1.53, 8.5], "O69": [9.41, 9.99, 2.47], "O70": [3.97, 6.43, 0.13], "O73": [3.29, 10.84, 3.0], "O75": [8.18, 2.02, 2.57], "O76": [1.07, 2.96, 5.45], "O78": [2.06, 1.14, 10.87], "O79": [2.1, 6.77, 6.88], "O84": [7.15, 7.89, 6.77], "O85": [5.59, 2.4, 3.65], "O88": [1.29, 4.08, 0.11], "O89": [2.08, 0.08, 5.54], "Zn93": [10.27, 3.35, 5.55], "Zn95": [2.86, 4.86, 0.82], "Zn100": [1.37, 10.22, 3.71], "Zn102": [9.98, 1.15, 3.21], "Zn103": [0.45, 7.48, 5.79], "Cl105": [0.51, 9.27, 7.46]}}, {"charge": "−1", "unpaired_electrons": 0, "carriers": "some spread over the cell", "bonds_of_the_added_Cl": "In at 2.42, Zn at 2.43, Zn at 2.60 Å", "other_minima": [{"uncorrected_energy_over_this_in_hse06_ev": 0.19, "unpaired_electrons": 0}, {"uncorrected_energy_over_this_in_hse06_ev": 0.86, "unpaired_electrons": 2}], "unpaired_electrons_tried_in_either_method": [0, 2], "starts": {"HSE06": 3, "r²SCAN": 30}, "largest_force_ev_per_angstrom": 0.032, "relaxed_positions_of_atoms_that_moved_over_0.15_angstrom": {"Ga2": [3.15, 10.04, 6.35], "Ga3": [4.21, 1.36, 4.42], "Ga4": [5.58, 5.98, 0.83], "Ga7": [7.41, 3.59, 1.86], "Ga8": [4.35, 9.28, 3.47], "Ga9": [9.16, 0.36, 6.44], "Ga10": [1.28, 2.68, 3.65], "Ga13": [6.91, 7.27, 3.55], "Ga15": [8.94, 8.35, 6.75], "In17": [7.53, 2.33, 4.55], "In19": [1.68, 6.8, 3.27], "In20": [4.13, 6.86, 5.91], "In21": [10.68, 3.95, 1.0], "In23": [1.25, 10.54, 9.38], "In25": [3.75, 1.39, 1.51], "In26": [7.3, 5.32, 6.05], "In29": [6.15, 9.58, 6.05], "In30": [10.35, 2.49, 8.85], "O33": [5.98, 6.01, 4.53], "O34": [0.74, 0.98, 3.03], "O35": [3.2, 0.18, 8.08], "O37": [9.98, 6.89, 6.63], "O38": [8.7, 4.28, 4.79], "O40": [4.77, -0.31, 5.18], "O42": [3.15, 5.51, 2.59], "O43": [8.79, 4.78, 1.83], "O45": [8.93, 9.88, 7.81], "O47": [5.87, 4.59, 2.01], "O48": [3.25, 8.0, 4.3], "O50": [-0.27, 3.42, 3.06], "O51": [3.07, 2.64, 3.21], "O52": [8.73, 1.77, 7.77], "O53": [0.03, 6.12, 1.99], "O55": [0.51, 5.8, 4.76], "O58": [9.65, 1.55, 5.09], "O59": [4.27, 8.72, 7.02], "O60": [9.2, 9.52, 5.33], "O62": [4.06, 3.21, 0.26], "O63": [7.25, 2.8, 0.17], "O65": [6.13, 8.86, 4.01], "O66": [7.35, 0.63, 5.83], "O67": [0.74, 1.53, 8.5], "O69": [9.41, 9.98, 2.48], "O70": [3.96, 6.44, 0.11], "O73": [3.28, 10.83, 3.0], "O75": [8.18, 2.01, 2.57], "O76": [1.06, 2.96, 5.46], "O78": [2.06, 1.15, 10.87], "O79": [2.11, 6.77, 6.88], "O83": [4.58, 8.96, 1.62], "O84": [7.16, 7.89, 6.78], "O85": [5.59, 2.39, 3.64], "O88": [1.29, 4.08, 0.12], "O89": [2.08, 0.08, 5.54], "Zn93": [10.27, 3.34, 5.55], "Zn95": [2.86, 4.86, 0.82], "Zn100": [1.37, 10.22, 3.71], "Zn102": [9.97, 1.15, 3.21], "Zn103": [0.45, 7.49, 5.8], "Cl105": [0.51, 9.28, 7.45]}}]}